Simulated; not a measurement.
{"formula": "InTiVCl6", "space_group": "C2/c", "property": "band gap", "method": {"name": "HSE06, without phonons or spin–orbit coupling", "program": "dft", "known_error": "In our tests on 44 magnetic insulators of 3d metals, HSE06 missed the measured gap, mostly an edge of absorption, by 0.7 eV on average, and was usually too wide."}, "notes": ["Whether the gap is direct is judged in the zone of the magnetic cell, which is twice as large as the crystal's primitive cell and folds its bands.", "HSE06 can hold up moments and open a false gap in a compound that is really a metal, as many with one d electron or a mixed valence are.", "HSE06 with spin–orbit coupling isn't set up here for magnets.", "Spin–orbit coupling, which is left out, may change this gap.", "The remaining notes are on the crystal's structure and ground state.", "The crystal's structure is within 0.1 Å of space group P-31c.", "r²SCAN+U+rVV10 can choose the wrong magnetic order, or give one to a crystal that really has none.", "With a U, an order of the d orbitals can distort a crystal far more than it really does."], "structure": {"cell": {"a": 6.389, "b": 11.056, "c": 13.727, "beta": 90.06}, "sites": [["In", "4a", 0, 0, 0], ["Ti", "4e", 0, 0.3349, 0.25], ["V", "4e", 0, 0.6691, 0.25], ["Cl", "8f", 0.1327, 0.4991, 0.3516], ["Cl", "8f", 0.1787, 0.1869, 0.3513], ["Cl", "8f", 0.1879, 0.1823, 0.8532]], "relaxed_in": "r²SCAN+U+rVV10 (U = 1.4 eV on Ti and 1 eV on V)", "starting_structure": "a calculated one from the Alexandria database"}, "values": {"band_gap_eV": 2.15, "gap_type": "indirect, but nearly direct", "least_direct_gap_eV": 2.18, "band_gap_with_spin_orbit_eV": null, "sizes_of_the_largest_moments_within_atomic_spheres_μB": {"V": 2.48, "Ti": 0.84}}, "ground_state": {"method": "r²SCAN+U+rVV10", "program": "dft", "energy_above_hull_meV_per_atom": 23, "band_gap_eV": 1.19, "magnetic_order": "antiferromagnetic"}, "notes_on_the_results": {"notes": ["The remaining notes are on the crystal's structure and ground state.", "The crystal's relaxation began in space group P-31c with 18 atoms in the primitive cell, and didn't keep that symmetry."]}, "run_times": {"this_property": ["HSE06 single point with band energies (36 atoms, 6 k-points, bands at 8 k-points, spin-polarised): 3.1 min on 32 vCPUs (Intel Xeon)."]}}